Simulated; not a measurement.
{"formula": "FePtSe4", "space_group": "C2/m", "property": "relaxed structure and formation energy", "method": {"name": "r²SCAN+rVV10", "program": "dft", "known_error": "On layered crystals in our tests, it missed measured formation enthalpies by 0.08 eV per atom and volumes by 1.9% on average. Its competing phases and elements may have used any of our builds. Put on one zero, their energies agreed within 0.13 meV per atom in nine of ten, but about one magnetic run in fifty ended in another state."}, "notes": ["A learned potential took the relaxation's first steps, and DFT finished it. No distortion of lower symmetry was looked for, except any that an order of spins or orbitals brings, so the crystal may be unstable against one.", "The values with spin–orbit coupling rest on a further run, with no atom moved and the spins started along c. All the others leave it out.", "The hull is built from a list of measured and predicted phases of these elements, in the same method. Most of those were relaxed by a learned potential and then loosely by DFT, which in a few left the potential's cell as it was.", "In our tests the cohesive energies of 22 transition metals missed by 0.4 eV per atom on average, and a compound carries its elements' errors in proportion.", "The states at the Fermi level are averaged over about 0.1 eV.", "A label such as Se1 counts that element's sites, in the structure's order.", "Our list of phases has no other structure of this formula, so none was compared.", "Without a U, r²SCAN+rVV10 can turn an insulating sulfide or selenide with moments into a metal, as r²SCAN did GaV₄S₈ in our tests, though most such metals had no gap in HSE06 either.", "r²SCAN+rVV10 can give a metal moments that are too large, or that the real one lacks, and can choose the wrong order."], "caution": "Some of these results are doubtful; see the notes after them.", "structure": {"cell": {"a": 12.33, "b": 3.633, "c": 6.314, "beta": 121.08}, "sites": [["Fe", "2a", 0, 0, 0], ["Pt", "2d", 0, 0.5, 0.5], ["Se", "4i", 0.1242, 0, 0.7999], ["Se", "4i", 0.3779, 0, 0.7188]], "relaxed_in": "r²SCAN+rVV10", "before_relaxation": {"source": "a calculated one from the Alexandria database", "space_group": "C2/m", "cell": {"a": 12.337, "b": 3.641, "c": 6.402, "beta": 121.18}, "sites": [["Fe", "2a", 0, 0, 0], ["Pt", "2d", 0, 0.5, 0.5], ["Se", "4i", 0.1231, 0, 0.8053], ["Se", "4i", 0.3794, 0, 0.723]]}}, "values": {"formation_energy_eV_per_atom": -0.324, "energy_above_hull_meV_per_atom": 68, "cohesive_energy_eV_per_atom": 3.97, "band_gap_eV": 0.0, "states_at_fermi_level_per_eV_per_atom": 0.34, "unenhanced_sommerfeld_coefficient_mJ_per_K2_per_mol_of_atoms": 0.8, "density_g_per_cm3": 7.77, "volume_Å3_per_atom": 20.19, "magnetic_order": "antiferromagnetic", "kind_of_order_is_decided_in_this_method": true, "net_moment_μB_per_formula_unit": 0.0, "formation_energy_with_spin_orbit_eV_per_atom": -0.321, "band_gap_with_spin_orbit_eV": 0.0, "states_at_fermi_level_with_spin_orbit_per_eV_per_atom": 0.33, "dimensions_of_bonding": 2, "is_polar": false, "nearest_neighbours_Å": {"Fe–Se": 2.44, "Pt–Se": 2.5}, "neighbours": {"Fe": "6 Se at 2.44 Å [FeSe₆ octahedron, angles 84 to 96°]", "Pt": "6 Se (4 at 2.50 and 2 at 2.51 Å) [PtSe₆ octahedron, angles 84 to 96°]", "Se1": "1 Fe at 2.44 Å and 2 Pt at 2.50 Å", "Se2": "2 Fe at 2.44 Å and 1 Pt at 2.51 Å"}, "shortest_distances_of_other_pairs_Å": {"Fe–Fe": 3.63, "Pt–Pt": 3.63, "Fe–Pt": 3.64}, "lowest_mixture_of_other_formulas": [{"formula": "FeSe2", "space_group": "Pnnm", "share_of_atoms": 0.5, "formation_energy_eV_per_atom": -0.341, "structure_is_from": "the Materials Project"}, {"formula": "PtSe2", "space_group": "P-3m1", "share_of_atoms": 0.5, "formation_energy_eV_per_atom": -0.443, "structure_is_from": "the Materials Project"}], "energy_above_that_mixture_meV_per_atom": 68}, "notes_on_the_results": {"notes": ["Through its 6 Se, Fe shares edges with 2 Fe and 4 Pt. Through its 6 Se, Pt shares edges with 4 Fe and 2 Pt.", "The strongest bonds, judged by their lengths, form layers, and the shortest contact between those is Se–Se at 3.35 Å.", "The formation energy is relative to ferromagnetic bcc Fe, fcc Pt and trigonal Se.", "Against the structure on which the magnetic orders were first compared, the lowest one's relaxation strains the crystal by up to 1.6%."]}, "run_times": {"relaxation_and_ground_state": ["The learned potential PET-OMat, first guess at the structure, which DFT may not use (6 atoms): 11 s on 4 vCPUs (AMD EPYC).", "r²SCAN+rVV10 single point (6 atoms, 96 k-points, spin-polarised): 34 s on 4 vCPUs (AMD EPYC).", "r²SCAN+rVV10 relaxation, 5 runs (spin-polarised): from 20 s (6 atoms, 324 k-points, 7 steps) to 96 s (12 atoms, 180 k-points, 7 steps) on 16 vCPUs (AMD EPYC), summing to 5.2 min.", "r²SCAN+rVV10 single point, 3 runs (6 atoms, light settings): from 9 s (288 k-points) to 21 s (240 k-points, spin-polarised) on 4 vCPUs (AMD EPYC), summing to 51 s.", "r²SCAN+rVV10 single point, 16 runs (spin-polarised, light settings): from 7 s (6 atoms, 288 k-points) to 96 s (24 atoms, 72 k-points) on 16 vCPUs, summing to 7.0 min.", "r²SCAN+rVV10 single point with band energies (12 atoms, 384 k-points, bands at 484 k-points, spin-polarised): 89 s on 16 vCPUs (AMD EPYC).", "r²SCAN+rVV10 single point with density of states (12 atoms, 80 k-points, 640-point k-mesh for the density of states, spin-polarised): 37 s on 16 vCPUs (AMD EPYC).", "r²SCAN+rVV10+SOC single point with density of states (12 atoms, 80 k-points, 640-point k-mesh for the density of states): 3.2 min on 16 vCPUs (AMD EPYC).", "Together these used 4.8 vCPU-hours."]}}